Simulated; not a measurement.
{"fragment": "N", "formula": "N", "covered_by": "C*, 4 in the cell, or 4.0 a nm²", "face": "Rh(111)", "about": "Part of a network of reactions for the thermal atomic layer deposition of Rh on itself. The slab was cut from the crystal at rev-vdW-DF2's lattice (a = 3.811 Å), and is 6.6 Å thick, with its lowest 50% of atoms held. In rev-vdW-DF2's tests of this slab with Cl, CO and an adatom, a finer k-mesh than the energies' moved an energy of adsorption by up to 0.01 eV (0.6%), a wider cell (where the site was the same) by 0.04 eV (2.1%), and more held layers by 0.06 eV (3.0%), where the percentages are of those energies' mean size. The clean slab has no moment in rev-vdW-DF2, but r²SCAN+rVV10 has a magnetic state that is 3 meV an atom lower, which isn't used.", "method": "Plane-wave PAW DFT in our DFT code. rev-vdW-DF2 made the structures and vibrations, from starts that learned potentials proposed, and r²SCAN+rVV10, optB88-vdW and RPBE are single points on those structures. optB88-vdW is close kin to rev-vdW-DF2, so their agreement shows little. RPBE has no dispersion, so it binds large fragments too weakly, to the slab and to each other. A star marks what is adsorbed. Energies are electronic, with no zero-point energy unless they say so. PET-MAD ran with D3 dispersion. The slab is Rh64, with its lowest 32 atoms held, in a cell of 1.01 nm² by 20 Å, with a dipole correction. Its k-mesh is 2×2 shifted for structures and 3×3 shifted for energies, which are extrapolated from a Gaussian smearing of 0.2 eV. Each energy had a search for lower electronic states. rev-vdW-DF2's also tested for a magnet, and the other methods have spin only where it found one. In a bond or a structure the slab's atoms are marked (s) and the layer's (l), and z is from the slab's highest atom under the layer alone. Atoms count as bonded within 1.22 times the sum of their covalent radii plus 0.1 Å, and hollows of different stacking aren't told apart. Wavenumbers are with the slab held still, so by the reduced mass the stretch of a bond to one of its atoms is too low, by up to about half where that atom is much the lighter. The layer is held still too, so the stretch of a heavy atom's bond to one of its light atoms can be several times too low. The layer's copies are spectators, and whatever the equation names is added to them. Every structure has that same count, which stay whole on the slab but are arranged anew, and its energy is taken against the layer alone, as its own search arranged it, which needn't be the lowest way. What is added can squeeze the spectators into the rest of a small cell, which can cost more than on a wide face at this coverage. Only a metal atom that is added, bare or in a complex, may bond to spectators, and not if one of its ligands is their like. Any other bond to one counts as another species, and so as another step. Whether such a layer would form, or last at a process's temperature, isn't tested here.", "the_layer_alone_in_rev-vdW-DF2": {"copies_by_their_bonds": {"C to 3 Rh": 4}}, "known_errors": ["Against 9 binding energies of H, O and small molecules on Ru, Rh and Ir, derived from measurements, the mean absolute error was 0.33 eV (29% of the mean size) in rev-vdW-DF2, 0.49 (43%) in r²SCAN+rVV10, 0.33 (29%) in optB88-vdW and 0.29 (25%) in RPBE. In rev-vdW-DF2, all of them were too strong. RPBE's error is mostly that of NH₃ and two alkanes, which it binds too weakly or not at all. In rev-vdW-DF2, 7 differences between them of over 0.2 eV (0.61 on average) were 25% off, and 100% had the right sign. So rev-vdW-DF2 missed our pass mark (0.2 eV and 25%, with differences under 50% off and 85% right in sign). Trends between faces are barely tested. No measured case had a halogen, a precursor or a large ligand, or was on Mo or a compound.", "That check is of clean faces. Among spectators only two values were checked, water's binding among O on Ru and CO's barrier to burning among O on Rh (with 0.44 of a layer, against the measured 0.5), and the mean absolute error was 0.18 eV (20% of the mean size) in rev-vdW-DF2, 0.33 (37%) in r²SCAN+rVV10, 0.18 (21%) in optB88-vdW and 0.27 (30%) in RPBE. These are too few for a pass.", "A lower arrangement may exist. A fragment that is no step's reactant has seldom had such a start.", "Of 161 random states and tops on covered faces, a search twice as long from another seed found one lower by over 0.1 eV for 29 (18%), by 1.12 eV at most, and only a higher one for 25. It found one for 1 of the 2 that had none.", "In 14 random cases with no spin in the narrower cells, VASP's r²SCAN+rVV10 gave the saddles' heights over their two ends within 0.008 eV of this program's on average (1.0% of their mean size), and 0.04 eV at worst."], "search": "The learned potential PET-MAD relaxed 56 starts, and then 32 changes to the lowest. Another learned potential relaxed the lowest again. DFT relaxed 4 of the proposed structures.", "reaction": "NH3(g) → N* + 1.5 H2(g)", "its_energy_eV": {"covered": {"rev-vdW-DF2": 0.84, "r²SCAN+rVV10": 0.91, "optB88-vdW": 0.83, "RPBE": 1.2, "range": "0.37 eV, 39% of their mean size (0.08 eV without RPBE)", "signs": "agree"}, "clean": {"rev-vdW-DF2": 0.35, "r²SCAN+rVV10": 0.34, "optB88-vdW": 0.36, "RPBE": 0.77}}, "rise_from_the_clean_face_eV": {"rev-vdW-DF2": 0.49, "r²SCAN+rVV10": 0.56, "optB88-vdW": 0.46, "RPBE": 0.43, "range": "0.13 eV, 27% of their mean size (0.10 eV without RPBE)", "signs": "agree"}, "in_rev-vdW-DF2": {"bonded": "N to 3 Rh", "bonded_on_the_clean_face": "N to 3 Rh", "bonds_to_the_slab_Å": {"N1–Rh(s)": [1.91, 1.91, 1.91]}, "bader_charge_e": -0.64, "work_function_eV": {"the_layer_alone": 5.79, "with_it": 5.91}, "wavenumbers_cm-1": "418 426 562", "to_the_nearest_spectators_Å": ["N1–C(l) 4.10", "N1–C(l) 4.12", "N1–C(l) 4.13"], "structure_Å": "N1 0.00 0.00 1.17; Rh(s) -0.05 -1.55 0.05; Rh(s) -1.32 0.80 0.05; Rh(s) 1.34 0.76 0.05; C(l) 2.81 -2.99 1.02; C(l) -4.04 -0.79 0.98; C(l) 1.34 3.90 1.01"}, "run_times": ["a search for a fragment's layers with the learned potential PET-MAD (78 atoms): 1,250 s on 16 vCPUs (AMD EPYC).", "anneals by molecular dynamics, and relaxations with a learned potential, and not DFT (68 atoms): 136 s on one shared H100.", "relaxations with a learned potential, and not DFT, 2 runs (68 to 69 atoms): 1 s each on one shared H100.", "rev-vdW-DF2 relaxation of a slab in our DFT code, 8 runs (68 to 69 atoms): 26 to 57 s each on 16 vCPUs (AMD EPYC, Intel Xeon).", "rev-vdW-DF2 single point on a slab in our DFT code, with a search for lower electronic states, 4 runs (68 to 69 atoms): 32 to 359 s each on 16 vCPUs (AMD EPYC).", "a search for a fragment's poses with the learned potential PET-MAD (65 atoms): 45 s on 16 vCPUs (AMD EPYC).", "a search for a fragment's poses among spectators with the learned potential PET-MAD (69 atoms): 73 s on 16 vCPUs (AMD EPYC).", "r²SCAN+rVV10 single point on a slab in our DFT code, with a search for lower electronic states, 2 runs (68 to 69 atoms): 130 to 149 s each on 16 vCPUs (AMD EPYC).", "optB88-vdW single point on a slab in our DFT code, with a search for lower electronic states, 2 runs (68 to 69 atoms): 46 to 72 s each on 16 vCPUs (AMD EPYC).", "RPBE single point on a slab in our DFT code, with a search for lower electronic states, 2 runs (68 to 69 atoms): 45 to 57 s each on 16 vCPUs (AMD EPYC).", "rev-vdW-DF2 force constants of an adsorbate by finite differences in our DFT code (69 atoms): 115 s on 16 vCPUs (Intel Xeon)."]}